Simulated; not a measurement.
{"formula": "LaVN3", "space_group": "P1", "property": "refractive index and optical absorption", "method": {"name": "r²SCAN by independent particles, moved to HSE06's gap, without excitons, local fields, phonons or spin–orbit coupling", "program": "dft", "known_error": "In our tests on 54 crystals with direct gaps over 1.2 eV, it missed the refractive index measured below the gap by 3% on average, while Abbe numbers were about a quarter too high, and absorption near the edge was often only half the measured."}, "notes": ["r²SCAN misplaces the f levels of La, so the transitions from or to them are unreliable.", "The onsets share the error of HSE06's gap. In our tests on 150 semiconductors to which it gave 1 to 4 eV, HSE06 missed the measured gap by 0.3 eV on average, and was up to about 1 eV too narrow in ionic ones.", "Coordinates of k are in the reciprocal axes of the conventional cell.", "The remaining notes are on the crystal's structure and ground state.", "The gap in r²SCAN is typically 20 to 30% too narrow, by our tests."], "caution": "The crystal's structure or ground state is in some doubt; see the notes after the results.", "structure": {"cell": {"a": 3.886, "b": 5.56, "c": 7.179, "alpha": 69.41, "beta": 84.16, "gamma": 89.3}, "sites": [["La", "1a", 0, 0, 0], ["La", "1a", 0.3984, 0.6735, 0.5982], ["V", "1a", 0.5015, 0.4671, 0.0692], ["V", "1a", 0.8787, 0.1902, 0.4084], ["N", "1a", 0.1456, 0.2172, 0.6044], ["N", "1a", 0.4471, 0.2218, 0.495], ["N", "1a", 0.5132, 0.7759, 0.9066], ["N", "1a", 0.5174, 0.3007, 0.9111], ["N", "1a", 0.9206, 0.8749, 0.3935], ["N", "1a", 0.9738, 0.4281, 0.1539]], "relaxed_in": "r²SCAN", "starting_structure": "a calculated one from the Alexandria database"}, "values": {"refractive_index_at_long_wavelengths": 2.85, "electronic_permittivity": 8.14, "refractive_index_at_589_nm": 3.34, "refractive_index_at_589_nm_by_polarisation": {"at 10° from c": 3.06, "at 27° from b": 3.23, "at 16° from a": 3.7}, "birefringence_at_long_wavelengths": 0.303, "birefringence_at_589_nm": 0.646, "abbe_number": null, "onset_of_direct_absorption_at_1_per_μm_eV": 2.25, "onset_above_band_gap_eV": 0.2, "onset_of_direct_absorption_at_10_per_μm_eV": 2.37, "direct_absorption_at_589_nm_per_μm": 0, "efficiency_of_an_ideal_solar_cell_0.5_μm_thick_by_direct_absorption_percent": 15.7}, "ground_state": {"method": "r²SCAN", "program": "dft", "energy_above_hull_meV_per_atom": 80, "magnetic_order": "none"}, "notes_on_the_results": {"notes": ["Every transition is moved up by 0.57 eV, which makes the least direct gap 2.24 eV, as in HSE06. The band gap in HSE06 is 2.04 eV, and without phonons nothing is absorbed between the two.", "The transition across r²SCAN's least direct gap, at the zone-boundary point k = (0.5, −0.5, 0), is weak: its Kane energy 2|p|²/m is 0.02 eV, as a mean over polarisations. The first transition at that point whose mean Kane energy is 1 eV or more lies 1.34 eV higher.", "The polarisations' onsets lie close together: their spread, from where one reaches 1 per μm to where all do, is 0.03 eV.", "Up to 9 eV, the mean ε₂, smoothed by 0.1 eV, has peaks of 8.0 at 3.4 eV, 8.7 at 4.0 eV, 9.0 at 5.0 eV and 8.5 at 5.9 eV.", "The mean index rises by 0.1841 from 656 to 486 nm, for an Abbe number of 12.8, which doesn't count, since the crystal absorbs at or near those wavelengths.", "Sunlight (AM1.5G) offers 13.6 mA/cm² above the band gap of 2.04 eV, of which a film 500 nm thick on a mirror, with no reflection at its front, absorbs 9.8 by direct transitions. With only the radiative loss of a perfect absorber with that gap, a film's efficiency would be 15.7%.", "The remaining notes are on the crystal's structure and ground state.", "Another structure of this formula, one from the Materials Project in space group P1 too but with its atoms arranged differently, lies 28 meV per atom below the crystal."]}, "run_times": {"this_property": ["HSE06 single point with band energies (10 atoms, 120 k-points, bands at 8 k-points): 35 s on 16 vCPUs (AMD EPYC).", "r²SCAN single point with independent-particle optics (10 atoms, 140 k-points, 105 bands, k·p interpolation between the k-points): 77 s on 4 vCPUs (AMD EPYC).", "r²SCAN single point with independent-particle optics (10 atoms, 140 k-points, 1 k-point for the optics, 49 empty bands): 44 s on 4 vCPUs (AMD EPYC).", "Together these used 17 vCPU-minutes."]}}